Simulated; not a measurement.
{"formula": "Na3Ag3MnCl8", "space_group": "R-3m", "property": "altermagnetism and spin splitting", "method": {"name": "r²SCAN+U (U = 1.7 eV on Mn)", "program": "dft", "known_error": "Its classing of a given order agreed with a second analysis for all 137 antiferromagnets in our tests, so it is as sure as the calculated order and structure."}, "notes": ["These values belong to the calculated collinear order, which may well not be the real one, and another order would have others.", "The remaining notes are on the crystal's structure and ground state.", "In our tests on five chlorides and bromides, the gap in r²SCAN with a U was up to 1.5 eV too narrow.", "r²SCAN+U can choose the wrong magnetic order, or give one to a crystal that really has none."], "caution": "The crystal's structure or ground state is in some doubt; see the notes after the results.", "structure": {"cell": {"a": 7.855, "c": 19.307}, "sites": [["Na", "9d", 0.5, 0, 0.5], ["Ag", "9e", 0.5, 0, 0], ["Mn", "3a", 0, 0, 0], ["Cl", "6c", 0, 0, 0.2506], ["Cl", "18h", 0.1542, 0.8458, 0.0766]], "relaxed_in": "r²SCAN+U (U = 1.7 eV on Mn)", "starting_structure": "a calculated one from the Alexandria database"}, "values": {"is_altermagnet": false, "largest_spin_moment_within_a_sphere_μB": 4.52}, "ground_state": {"method": "r²SCAN+U", "program": "dft", "energy_above_hull_meV_per_atom": 8, "magnetic_order": "antiferromagnetic", "kind_of_order_is_decided_in_this_method": false}, "notes_on_the_results": {"notes": ["In the calculated order, spins are opposed in 2/3 of the Mn–Mn pairs at 7.86 Å and in 2/3 at 7.87 Å. The real crystal's pattern can be another.", "It isn't an altermagnet, since a translation takes one spin's atoms to the other's, which makes the two spins' bands the same at every k-point. None of the orders that were searched is one.", "The remaining notes are on the crystal's structure and ground state.", "The magnetic order is undecided, since the lowest states are too close to rank with confidence. The spins lie 7.9 Å or more apart and hardly couple, so they would be paramagnetic at all but the lowest temperatures."]}}